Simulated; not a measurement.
{"formula": "SrZn2(AsO4)2", "space_group": "P2_1/c", "property": "point defect", "of": {"defect": "N on O's site", "site": ["O", "4e", 0.2832, 0.6322, 0.0002]}, "method": {"name": "r²SCAN supercell at one k-point, searched from several starting structures in PBEsol, corrected for its size, and set against HSE06's band edges", "program": "VASP 6.6.1, with our DFT code for the band edges and the permittivity, and pydefect 0.10.1 for the correction", "known_error": "Twenty-four acceptors' levels were 0.26 eV from measured ones on average, and mostly too deep; formation energies were 0.5 eV off for Schottky and Frenkel pairs, nearly all in halides, and a like calculation of neutral oxygen vacancies was 0.8 eV off."}, "notes": ["N₂ and O₂ are taken as no richer than at 1000 K and 1 bar, and all else is at 0 K.", "Each charge's spin was chosen at a k-point that splits degenerate levels, and in PBEsol unless another came close there, so a higher one may be the true one. Only the nearest neighbours are listed, so longer bonds may be left out. HSE06 often makes so wide a gap too narrow, by a few tenths of an eV or, in the widest, by over 2 eV, so levels may lie further from one edge or both than is given, and one just inside the true gap may be missed. The edges' error also passes into the formation energies of charged states, and of those with a shallow or localised carrier.", "The remaining notes are on the crystal's structure and ground state.", "The gap in r²SCAN is typically 20 to 30% too narrow, by our tests."], "caution": "Some of these results are doubtful; see the notes after them.", "values": {"host_band_gap_eV": 5.08, "stable_charges": [1, 0, -1], "transition_levels": [{"charges": "+1/0", "above_valence_band_eV": 1.23, "below_conduction_band_eV": 3.85}, {"charges": "0/-1", "above_valence_band_eV": 2.92, "below_conduction_band_eV": 2.16}], "formation_energy_with_fermi_level_at_valence_band_top_eV": {"+1": 2.39, "0": 3.62, "-1": 6.54}, "formation_energy_with_fermi_level_in_mid_gap_eV": 3.62, "growth_for_these_energies": {"favours_the_defect": "most", "chemical_potentials_from_elements_at_0_K_eV": {"N": -1.03, "O": -1.83}, "in_equilibrium_with": ["N₂ gas at 1000 K and 1 bar", "solid Sr₃(AsO₄)₂ from the Materials Project", "solid Zn₃As₂O₆ from the Materials Project"]}, "unpaired_electrons": {"+1": 2, "0": 1, "-1": 0}, "capture_of_a_carrier": {"charge_before": -1, "captures": "hole", "zero_phonon_line_eV": 2.92, "relaxation_energy_eV": 1.15, "mean_phonon_energy_meV": 55, "huang_rhys_factor": null, "classical_barrier_to_nonradiative_capture_eV": 0.68, "emission_peak_if_radiative_eV": 1.77, "emission_width_at_300_K_eV": 0.67}}, "structure": {"cell": {"a": 8.597, "b": 9.753, "c": 9.278, "beta": 92.06}, "sites": [["Sr", "4e", 0.2487, 0.0834, 0.1149], ["Zn", "4e", 0.0769, 0.6851, 0.0485], ["Zn", "4e", 0.4276, 0.0735, 0.7217], ["As", "4e", 0.0595, 0.0827, 0.7512], ["As", "4e", 0.4503, 0.7033, 0.062], ["O", "4e", 0.0195, 0.0647, 0.312], ["O", "4e", 0.0607, 0.6255, 0.6151], ["O", "4e", 0.0693, 0.2002, 0.6189], ["O", "4e", 0.2382, 0.0664, 0.8324], ["O", "4e", 0.2832, 0.6322, 0.0002], ["O", "4e", 0.4164, 0.2056, 0.5677], ["O", "4e", 0.4283, 0.6331, 0.6186], ["O", "4e", 0.4746, 0.1037, 0.3025]], "relaxed_in": "r²SCAN", "starting_structure": "a measured one from the Crystallography Open Database"}, "ground_state": {"method": "r²SCAN", "program": "our DFT code", "energy_above_hull_meV_per_atom": 0, "magnetic_order": "none"}, "notes_on_the_results": {"notes": ["Charges from +1 to −1 were calculated, in a supercell of 104 atoms whose images lie 12.4 Å apart. There, at one mean-value k-point, away from Γ, VASP relaxed 13 defect structures with PBEsol, and then, with r²SCAN, the best at each charge that the defect held. A relaxation stops, often at its first step in the second functional, once it is predicted to gain under 4 meV more in the first or 8 meV in the second, and that gain is counted. One that runs out of steps may have up to 50 meV left. The size correction (after Kumagai and Oba) uses a static permittivity of 7.1 to 7.6 by axis. Of three sites it is on the one that is lowest at a charge of −1, by 0.03 and 0.28 eV in PBEsol. Its other charges were started only there, and on another site its levels may differ. Of the eight sites that O has, only three were calculated.", "Aligned by the mean electrostatic potential, HSE06's valence-band top lies 0.89 eV below r²SCAN's, and its conduction-band bottom 0.43 eV above r²SCAN's, whose gap is 3.75 eV with the supercell's settings. Unless it is said below, a deep level stays put while those edges move, so its depth changes by that edge's shift.", "At a charge of −1, it has 1 As at 1.72 Å and 1 Zn at 1.89 Å, where O had 1 As at 1.68 Å and 1 Zn at 1.92 Å, and lies 0.5 Å off the site. At a charge of 0, with one unpaired electron and 82% of the atoms' spin on one N, it has 1 As at 1.79 Å and 1 Zn at 1.93 Å, where O had 1 As at 1.68 Å and 1 Zn at 1.92 Å. At a charge of +1, with two unpaired electrons and 77% of the atoms' spin on one N, it has 1 As at 1.86 Å and 1 Zn at 1.96 Å, where O had 1 As at 1.68 Å and 1 Zn at 1.92 Å.", "At a charge of −1 the defect can capture a hole from the valence-band top, which frees 2.92 eV. The atoms then move, by 5.4 amu^½ Å in mass-weighted distance, and give 1.15 eV to phonons, so the emission peaks at 1.77 eV. Of that relaxation, 0.36 eV is the correction for the cell's size, mostly for the ions' polarisation beyond it. The motion and its forces are only those within the cell. By the forces that set off that motion, the phonons' mean energy is 55 meV, and so the Huang–Rhys factor is 21. That makes the band 0.59 eV wide at half its height in the cold, and 0.67 eV at 300 K. The two states' parabolas cross 0.68 eV up, which is the classical barrier to capture without light. Any error in HSE06's gap passes into these energies. Stiff modes rule the phonons' mean energy, and far softer ones the atoms' motion, so that Huang–Rhys factor can't be trusted. The hole is taken from its band's edge, though by this method it first traps itself in this crystal, by 0.87 eV, which would lower the zero-phonon line by as much. In our tests in GaN, this method's emission peaks were 0.15 to 0.9 eV too low."]}, "run_times": {"this_property": ["Our DFT code, r²SCAN single point (52 atoms, 16 k-points): 14 s on 16 vCPUs (AMD EPYC).", "Our DFT code, HSE06 single point (52 atoms, 8 k-points): 3.6 min on 32 vCPUs (AMD EPYC).", "Our DFT code, r²SCAN single point with band energies (52 atoms, 36 k-points, bands at 4 k-points): 24 s on 16 vCPUs (AMD EPYC).", "Our DFT code, r²SCAN DFPT Γ-point phonons, permittivity and Born charges with their ground state (52 atoms, 16 k-points, further k-points of its own for the field's response): 5.8 min on 16 vCPUs (AMD EPYC).", "pydefect, finite-size charge corrections, 13 runs: 1 to 3 s each on 4 vCPUs, summing to 28 s.", "Its runs, timed or not, include those on the perfect crystal, and any on an element, but not those behind its hull of competing phases."]}}